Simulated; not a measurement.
{"formula": "InGaO3", "space_group": "P6_3/mmc", "property": "the band gap in LAK, TASK, mTASK or HLE17, semilocal stand-ins for a hybrid", "method": {"name": "a meta-GGA made for gaps, starting from the crystal as relaxed in r²SCAN", "program": "VASP 6.6.1", "settings": {"functional": "LAK"}, "run_in": "LAK", "in_general": "Each meta-GGA is self-consistent on the ground state's structure and magnetic order, without spin–orbit coupling. In our tests against measured gaps, mean errors for s–p semiconductors and wide-gap insulators were: TASK +0.1 and −0.5 eV, mTASK +0.4 and +0.5, LAK −0.2 and −2.4, HLE17 −0.3 and −1.7, and r²SCAN −0.6 and −2.5. All were low for oxides with empty d shells, and TASK averaged −0.7 in oxides and fluorides. VASP gives the levels, and our own scripts find the band edges. Any check in GPAW calls Libxc through a wrapper of our own for LAK and HLE17, and makes some of its PAW files afresh."}, "values": {"band_gap_in_LAK_in_eV": 2.5, "excess_of_the_least_direct_gap_over_the_band_gap_in_LAK_in_eV": 0.24}, "structure": {"cell": {"a": 3.321, "c": 12.045}, "sites": [["In", "2a", 0, 0, 0], ["Ga", "2c", "1/3", "2/3", 0.25], ["O", "2b", 0, 0, 0.25], ["O", "4f", "1/3", "2/3", 0.0875]], "relaxed_in": "r²SCAN", "starting_structure": "a measured one from the Crystallography Open Database"}, "notes_on_the_results": {"notes": ["Band gap in LAK, by VASP, on the structure that r²SCAN gave: 2.50 eV, indirect, from a point near k = (0.25, 0, 0) to Γ. The least direct gap is 2.74 eV, at Γ. Here k is in the reciprocal axes of the conventional cell.", "Band gap in r²SCAN itself, by our DFT code in the ground state: 2.22 eV, indirect, from a point near k = (0.25, 0, 0) to Γ."]}, "run_times": {"this_calculation": ["VASP, LAK ground state and band-edge search (10 atoms, 98 k-points): 2.0 min on 16 vCPUs (AMD EPYC)."]}}